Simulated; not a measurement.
{"formula": "SmPd2Si", "space_group": "Pnma", "property": "orbital make-up of the electronic states", "method": {"name": "r²SCAN, with Löwdin's projections of the states", "program": "our DFT code", "known_error": "In our tests on 61 crystals, our DFT code and VASP agreed within 0.05 eV on a centre and 1 point on a share nine times in ten, but another choice of orbitals often changes a share by 10 to 60% of itself, and typically moves a centre by 0.1 eV, or by 0.3 for an early metal's d and 0.7 for a metal's p."}, "notes": ["Our DFT code projects the states on free atoms' orbitals, made orthogonal by Löwdin's method, and our own script averages over energy, so counts and shares are approximate.", "A shell's centre is the mean energy of the middle 80% of its filled states, over all its element's atoms, and its marks are the means around their 10% and 90% points. Its count includes its share of the bonds, so a formally empty shell has one too.", "Energies are from the Fermi level, and states are counted down to −12 eV, or −17 for Sm 5d and Si 3p. A shell may have gaps between its marks, so its centre is a mean and needn't be a level. Weight in a distant band can pull a mark far out, and the centre too.", "Densities of states are of both spins, and are converged to about 5%, except beside narrow peaks and in dips. Those at the Fermi level are averaged over about 0.1 eV, so beside a steep edge they take in its tail.", "The rest of the states lies in shells that aren't named, such as most elements' outer s, or in no orbital, as between the atoms. Most metals' empty p shells aren't projected on, so their neighbours' counts and shares take in part of that weight.", "The d shell of Sm is wide enough to take in part of the neighbours' states, so its weight in the filled states and at the Fermi level can be too high.", "The remaining notes are on the crystal's structure and ground state.", "Sm is calculated as trivalent, with its 4f electrons held in the core, so their moment and levels are left out. Its PAW file is pslibrary's, regenerated with an added f projector that was set by agreement with VASP."], "values": {"filled_shells": {"Sm 5d": {"electrons_per_atom": 2.1, "centre_eV": -2.89, "lower_mark_eV": -6.6, "upper_mark_eV": -0.5}, "Pd 4d": {"electrons_per_atom": 9.3, "centre_eV": -3.68, "lower_mark_eV": -5.2, "upper_mark_eV": -2.2}, "Si 3p": {"electrons_per_atom": 3.0, "centre_eV": -3.47, "lower_mark_eV": -5.8, "upper_mark_eV": -0.7}}, "states_at_the_fermi_level_per_eV_per_atom": 0.39, "mean_states_per_eV_per_atom_in_ranges_from_the_fermi_level": {"−1.5 to 0 eV": 0.43, "−0.3 to 0 eV": 0.33, "0 to 0.3 eV": 0.45, "0 to 1.5 eV": 0.46}, "shares_at_the_fermi_level_percent": {"Sm 5d": 35, "Si 3p": 25, "Pd 4d": 23, "the rest": 17}, "states_at_the_fermi_level_per_eV_per_atom_of_its_element": {"Sm 5d": 0.55, "Pd 4d": 0.18, "Si 3p": 0.39}}, "structure": {"cell": {"a": 7.462, "b": 6.908, "c": 5.608}, "sites": [["Sm", "4c", 0.0305, 0.25, 0.1451], ["Pd", "8d", 0.175, 0.0521, 0.5931], ["Si", "4c", 0.3757, 0.25, 0.853]], "relaxed_in": "r²SCAN", "starting_structure": "a calculated one from the Materials Project"}, "ground_state": {"method": "r²SCAN", "program": "our DFT code", "energy_above_hull_meV_per_atom": 0, "magnetic_order_without_4f_moments": "none"}, "notes_on_the_results": {"notes": ["Within 1.5 eV of the Fermi level the density of states, per eV and atom and averaged over about 0.1 eV, is highest (0.59) at −0.75 eV. Within 1.5 eV of the Fermi level it is lowest (0.28) at −0.40 eV."]}, "run_times": {"this_property": ["Our DFT code, r²SCAN single point with density of states (16 atoms, 175 k-points, 1,080-point k-mesh for the density of states): 75 s on 16 vCPUs (AMD EPYC)."]}}